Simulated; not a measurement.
{"formula": "CuZnF6", "space_group": "R-3", "property": "lattice thermal conductivity", "of": {"temperature_K": 600}, "method": {"name": "the phonons' Boltzmann equation with three-phonon, four-phonon and isotope scattering but none by electrons or spins, and wave-like tunnelling between branches, on forces from r²SCAN", "program": "The DFT code, phono3py 4.13 and FourPhonon 1.3, with our own scripts for the force constants", "known_error": "In our tests near 300 K, some in PBEsol, crystals that were too anharmonic for this method or had imaginary modes came out at 0.3 to 4 times the measured value."}, "notes": ["The crystal is taken as perfectly ordered, and any mixing of its elements on one kind of site, as in a solid solution, would usually lower the conductivity, and greatly if their masses differ widely.", "The supercells' electrons are smeared by 0.2 eV, which weakens any anomaly that comes from the Fermi surface.", "Wavevectors q are in the reciprocal axes of the conventional cell.", "The remaining notes are on the crystal's structure and ground state.", "Without a U, r²SCAN can turn an insulating oxide or halide with moments into a metal.", "r²SCAN can give a metal moments that are too large, or that the real one lacks, and can choose the wrong order."], "caution": "Some of these results are doubtful; see the notes after them.", "structure": {"cell": {"a": 4.955, "c": 13.111}, "sites": [["Cu", "3a", 0, 0, 0], ["Zn", "3b", 0, 0, 0.5], ["F", "18f", 0.0121, 0.3862, 0.7477]], "relaxed_in": "r²SCAN", "starting_structure": "a calculated one from the Alexandria database"}, "values": {"conductivity_W_per_m_K": null}, "ground_state": {"method": "r²SCAN", "program": "dft", "energy_above_hull_meV_per_atom": 33, "magnetic_order": "ferromagnetic"}, "notes_on_the_results": {"notes": ["The conductivity isn't settled, since in displacements as large as thermal motion's at 600 K the cubic forces are 30.2% of the harmonic ones, and we trust force constants of the lattice at rest only up to 30%. Its phonons' widths are on average 7.8% of their frequencies. The fitted force constants give no imaginary phonon.", "The solution itself came to 2.95 W/(m K), as a mean over directions. That and the figures below may be far off, and count as no values. In our tests, crystals that were too anharmonic mostly came out at 0.4 to 0.9 times their measured conductivities, but CuI at 4 times. The force constants were fitted to the forces in 170 randomly displaced supercells, without the long-range forces of Born charges, which need a gap.", "By direction, the solution came to 2.60 W/(m K) in the plane of a and b, and 3.64 along c.", "The forces are those of the ferromagnetic state that was calculated, at 0 K. Heat that the spins carry is left out, and so is their scattering of phonons. That scattering would lower the lattice's part, above all where the spins are disordered. In r²SCAN the crystal has no gap, or one of under 0.1 eV. Heat that electrons carry, which is most of a good metal's, is left out, and so is their scattering of phonons. In our test, InAs, InSb and black phosphorus, whose calculated gaps are under 0.1 eV, came within 13% of their measured conductivities. Cu, TiC and θ-TaN came within 15% of the lattice's part in published calculations that have that scattering, but W was 4 times as high. Al was about 2 to 3.5 times as high as published even without it. TiN, HfN, TaC and NbC, which were checked for their high values, were 4 to 9 times as high as published lattice parts.", "The heat capacity is 3.41 MJ/(m³ K). In displacements as large as classical thermal motion's, the cubic forces are 30% of the harmonic ones. The strongest bonds set that figure, which says little of a loosely held atom. Over all the modes, most of which carry little heat, the phonons' widths are on average 7.8% of their frequencies. Four-phonon collisions make 15% of the scattering of those that carry the heat.", "Half of the heat is carried by phonons below 66 cm⁻¹, and nine tenths below 220, in a spectrum that reaches 559. Half is carried by free paths of over 7.7 nm, in modes that hold 1.6% of the heat capacity. Half is carried by phonons that are faster than 3.0 km/s, and half by those that live longer than 2.5 ps. These medians follow whichever modes still carry the heat, so more scattering can raise them.", "By frequency, in steps of 50 cm⁻¹ from zero, the shares of the heat are 35, 44, 7, 3, 2, 2, 1 and 2%, with 3% above 400. By branch, counted from the lowest at each wavevector, the first 6 carry 37, 30, 16, 1, 1 and 2%, and the other 18 together 12%.", "These are the 8 modes with the largest shares of the heat on this mesh of 1,089 wavevectors, each with its number of equivalent wavevectors, its frequency, speed and lifetime, and their joint share: branch 1 at q = (1/11, 0, 0), ×6, 20 cm⁻¹, 4.0 km/s, 19 ps, 5.1%; branch 2 at q = (1/11, 0, 0), ×6, 21 cm⁻¹, 4.3 km/s, 14 ps, 4.2%; branch 3 at q = (1/11, 0, 0), ×6, 31 cm⁻¹, 5.1 km/s, 5.6 ps, 2.5%; branch 2 at q = (0, 1/11, 1/3), ×6, 30 cm⁻¹, 3.5 km/s, 11 ps, 2.3%; branch 3 at q = (0, 0, 1/3), ×2, 42 cm⁻¹, 4.8 km/s, 9.3 ps, 1.7%; branch 3 at q = (1/11, 0, 1/3), ×6, 52 cm⁻¹, 4.6 km/s, 3.7 ps, 1.4%; branch 1 at q = (1/11, 0, 1/3), ×6, 24 cm⁻¹, 2.2 km/s, 16 ps, 1.4%; branch 1 at q = (0, 1/11, 1/3), ×6, 26 cm⁻¹, 2.7 km/s, 11 ps, 1.4%. The modes nearest Γ also stand for the longer waves that the mesh misses, so their shares, and those of the lowest frequencies, depend on the mesh.", "It would be 14% higher without four-phonon scattering, the same with one isotope of each element, and 1% lower by relaxation times, which treat every collision as resisting the flow. Tunnelling between modes gives 20% of it, or 0.59 W/(m K), which is left out of the shares of the heat above. Our own correction for the longest sound waves, which phono3py's mesh samples poorly, gives 8% of the conductivity. In grains of 100 nm, whose walls scatter every phonon, it is 2.63 W/(m K), or 89% as much. That includes 0.60 W/(m K) of tunnelling, which was calculated again with the walls' scattering added to the modes' widths. Of the heat in those grains, tunnelling aside, half is carried below 71 cm⁻¹ and nine tenths below 257, and the lowest three branches carry 82%. With tunnelling, the conductivity within such a grain is 2.34 W/(m K) along a, 2.34 along b and 3.22 along c. Tunnelling isn't calculated again for the mean values without four-phonon scattering and with one isotope of each element, but is held at 0.59 W/(m K).", "By the fitted force constants, the lowest optical mode at Γ is 124 cm⁻¹, with 100% of its kinetic energy on F; and the lowest mode of the waves that double the cell, at q = (0, 1/2, 1), is 78 cm⁻¹, moving the atoms mostly perpendicular to c, with 42% of its kinetic energy on F, 30% on Zn and 28% on Cu. A mode can be low because its atoms are heavy, so these shares needn't show which atom is held most loosely.", "At 600 K its phonons are strongly damped. Heat then also shifts their frequencies, which is left out, and can change the value by a third or more.", "A separate calculation of its harmonic spectrum, by frozen waves, found no imaginary mode at its own wavevectors.", "The remaining notes are on the crystal's structure and ground state.", "The Cu ions lie on a symmetry axis and, by a rough count from the net moment, may have their d level partly filled, and no run started from a Jahn–Teller distortion that alternates from ion to ion. So r²SCAN could have missed a gap that needs such a distortion, or an order of the orbitals or charges."]}, "run_times": {"this_property": ["Drawing of randomly displaced supercells: 2 s on 4 vCPUs (AMD EPYC).", "r²SCAN single point, 174 runs (spin-polarised): from 13 s (24 atoms, 60 k-points) to 1.8 min (40 atoms, 98 k-points) on 16 vCPUs, summing to 86 min.", "phono3py and FourPhonon, phonon Boltzmann transport with three-phonon scattering and randomly sampled four-phonon processes, after a fit of force constants to given forces (8 atoms, 1,089 three-phonon q-points): 3.8 min on 16 vCPUs (AMD EPYC).", "Together these used 24 vCPU-hours."]}}